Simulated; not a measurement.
{"film": "amorphous Ga–Zn oxide (Ga:Zn = 1:1)", "defect": "an oxygen vacancy", "method": "Plane-wave PAW DFT in VASP 6.6.1, with the potentials In_d, Ga_d_GW, Zn, O and H, at 450 eV, in a periodic amorphous cell of about 72 metal atoms, made self-consistent at the one k-point (¼, ¼, ¼). Each run begins with a rough one in PBEsol, which in a charged cell gives a BRMIX warning, as it starts from neutral atoms. Every run is a single point at a structure that r²SCAN relaxed in our DFT code, in a cell that a learned potential had quenched. A defect's structure is a minimum from a search about one site. It needn't be the lowest there, nor its charge the stable one. The cell has one defect for about 100 O, and a uniform background cancels any charge. Its O are matched to the perfect film's by the least movement, which also names any vacant site, and a distance from the defect is from the nearest of that site and its H. r²SCAN and LAK are meta-GGAs, and HSE06 is a screened hybrid. A shift is a core electron's binding energy, as XPS sees it, less its element's mean in the perfect cell. An initial-state shift has no hole, and is that of the depth of r²SCAN's 1s level, for the metals too. A shift with the hole comes from the cost in total energy of taking an electron from one atom's O 1s, In 3d, Ga 2p or Zn 2p shell and out of the cell, while the valence electrons relax, without spin, and the atoms and the other core electrons are held. That cost less the 1s level's depth is set against its mean over eight O, or two atoms of that metal, drawn at random from the perfect cell, and the difference is added to the initial-state shift. A defect's cell is aligned with the perfect one on the levels of the half of the atoms that lie furthest from the defect. The atoms described are any hydroxyl's O, the nearest metal to any H on metal and, where electrons are trapped, the nearby metal or pair of metals whose spheres gain most s electrons in r²SCAN. Beside an H, those must also match the metals that hold the electrons in our DFT code. If that leaves no O or no metal, the most changed one is added, which is that within 4 Å whose 1s level the defect moves most, up or down. In, Ga and Zn count as bonded to O within 2.65, 2.35 and 2.5 Å, and to H within 2.45, 2.2 and 2.25, and H to O within 1.3.", "film's_making": "The film is modelled by 8 cubic, periodic and stoichiometric cells of 162 atoms, with no surface and no hydrogen of their own. A learned potential cooled each from a melt, at 10 K/ps from 1,900 to 700 K, at no pressure. r²SCAN relaxed the cells to zero pressure, though a cube keeps a shear stress of about 1 GPa, and aged them: it put a vacancy (neutral, and +2) or a proton at each O, or a hydride beside each metal atom, relaxed, undid that and relaxed again, and kept any form that was over 0.04 eV lower with no O–O or metal–metal bond. A wider search can still find lower ones. A sputtered or ALD film isn't made so, and its structure may differ.", "known_errors": "An initial-state shift can have the wrong sign beside a defect: in our first 450 or so defects, r²SCAN's hole added 0.4 to 1.0 eV at a hydroxyl, and took 0.3 to 1.0 eV from a metal with trapped electrons, 0.2 ± 0.1 from a hydride's metal and 0.1 ± 0.2 from an O beside a vacancy. Beside a charged defect that was alone, with no free carriers, the shifts would be roughly 0.2 eV higher for each positive charge and lower for each negative one, which can be 100% of them, and that isn't added. The few drawn atoms leave the zero of the shifts with a hole unsure by about 0.04 eV, or 8% of a shift of 0.5 eV. In five defects' cells, a cutoff of 600 eV or four k-points moved r²SCAN's shifts by at most 0.01 eV, or 2% of their mean size. Between gases, such shifts were within about 5% of those of PySCF with all electrons, though each metal had only two or three gases. No larger cell was tried, and no second code has repeated a film.", "lab_check": "Against hydroxyls' measured O 1s shifts in eight crystalline hydroxides and oxyhydroxides, r²SCAN's were 14% (0.16 eV) off on average, mostly too small, which passes our bar of 25%. LAK's and HSE06's were 12% off. In amorphous InGaZnO₄, ZnGa₂O₄ and ZnAl₂O₄, seven separations of O 1s from a metal's line, less the same in that metal's own oxide, were 92% (0.23 eV) off in r²SCAN, which misses that bar, though the sources themselves scatter by 0.1 to 0.3 eV. The shifts of metal–metal bonds in GaSe and InSe had the right sign and were 33% too small, but are too few for a test. No shift at a vacancy or a hydride was checked.", "series": "XPS shifts: oxygen vacancies in amorphous Ga–Zn oxide (Ga:Zn = 1:1)", "cell": {"name": "cell 4, site 72", "atoms_with_no_defect": "Ga36 Zn36 O90", "side_Å": 12.64, "film's_density_g/cm³": 5.17}, "charge": "0", "metals_about_the_vacant_site_in_the_perfect_film": "Ga2Zn", "atoms_within_4_Å_of_the_defect_or_described_below,_by_their_numbers_in_this_cell,_xyz_in_Å": "the vacant site: 0.00 0.00 0.00; Ga 19: 0.81 -0.47 0.81; Ga 13: -1.40 0.66 -0.29; Zn 39: 1.14 1.55 -0.81; O 142: 1.58 -1.93 0.08; O 124: 2.19 0.81 0.99; O 120: -0.04 1.39 -2.29; O 110: 0.28 -0.79 2.56; Zn 62: -1.54 -1.30 1.92; O 98: -2.58 0.10 1.05; O 130: -2.34 -0.12 -1.78; O 73: -1.86 2.47 -0.67; Ga 1: -1.02 0.07 -3.08; O 138: -0.87 -3.07 1.27; Zn 42: 0.47 -3.42 -0.25; O 128: 1.13 3.30 0.09; Zn 68: 1.80 2.62 1.82; O 106: 3.01 1.82 -1.38; Ga 15: 3.75 0.73 -0.01; O 145: 0.46 2.13 3.16; Ga 9: 0.79 0.44 3.84; Ga 0: -0.83 3.19 -2.22", "atoms": [{"line": "O 1s of atom 130", "is": "the most changed O within 4 Å", "neighbours_(and_how_many_O_each_metal_has)": "Ga at 1.87 Å (4 O), Ga at 1.93 Å (3 O), Zn at 2.10 Å (4 O)", "from_the_defect_Å": 2.94, "in_the_perfect_film": "Ga at 1.89 Å (4 O), Ga at 1.90 Å (4 O), Zn at 2.14 Å (4 O), Zn at 2.28 Å (5 O)", "moved_from_there_Å": 0.24, "initial-state_shift_in_r²SCAN_eV": 0.23, "of_which_the_change_from_the_perfect_film_eV": -0.25, "shift_with_the_hole_eV": {"r²SCAN": 0.0, "LAK": 0.05, "HSE06": 0.02}}, {"line": "Ga 2p of atom 13", "is": "a metal with a share of the trapped electrons", "neighbours": "O at 1.87, 1.90 and 1.93 Å; nearest metal Ga at 2.71 Å", "from_the_defect_Å": 1.58, "in_the_perfect_film": "O at 1.84, 1.85, 1.85 and 1.89 Å; nearest metal Zn at 2.84 Å", "moved_from_there_Å": 0.29, "s_electrons_gained_in_r²SCAN": 0.08, "initial-state_shift_in_r²SCAN_eV": 0.26, "of_which_the_change_from_the_perfect_film_eV": 0.13, "shift_with_the_hole_eV": {"r²SCAN": -0.19, "LAK": -0.17, "HSE06": -0.22}}, {"line": "Ga 2p of atom 19", "is": "a metal with a share of the trapped electrons", "neighbours": "O at 1.81, 1.86 and 1.88 Å; nearest metal Zn at 2.60 Å", "from_the_defect_Å": 1.24, "in_the_perfect_film": "O at 1.78, 1.83, 1.84 and 1.89 Å; nearest metal Zn at 2.81 Å", "moved_from_there_Å": 0.66, "s_electrons_gained_in_r²SCAN": 0.05, "initial-state_shift_in_r²SCAN_eV": 0.08, "of_which_the_change_from_the_perfect_film_eV": 0.25, "shift_with_the_hole_eV": {"r²SCAN": -0.33, "LAK": -0.37, "HSE06": -0.35}}], "other_atoms_within_4_Å": {"columns": "the atom (and its neighbours), its distance from the defect in Å, its initial-state shift in r²SCAN, and the change in that from the perfect film, in eV", "rows": ["Zn 39 (4 O) 2.09 0.78 0.51", "O 142 (GaZn2) 2.50 -0.53 -0.20", "O 124 (Ga2Zn2, was Ga2Zn) 2.53 0.32 0.09", "O 120 (Ga2Zn) 2.68 -0.03 0.07", "O 110 (Ga2Zn) 2.70 -0.05 -0.12", "Zn 62 (4 O) 2.78 0.57 0.14", "O 98 (Ga2Zn) 2.79 0.08 -0.09", "O 73 (Ga3) 3.16 0.15 -0.13", "Ga 1 (4 O) 3.25 0.29 -0.13", "O 138 (GaZn3) 3.43 0.47 0.05", "Zn 42 (4 O) 3.46 0.10 -0.15", "O 128 (GaZn3) 3.48 0.06 -0.03", "Zn 68 (4 O) 3.66 -0.03 0.00", "O 106 (Ga2Zn2) 3.78 0.25 -0.21", "Ga 15 (4 O) 3.82 -0.20 0.06", "O 145 (Ga2Zn) 3.84 -0.21 -0.05", "Ga 9 (4 O) 3.94 -0.08 -0.03", "Ga 0 (5 O) 3.98 -0.09 0.00"]}, "initial-state_shifts_in_r²SCAN_of_the_cell's_89_O": {"mean_change_from_the_perfect_film_of_the_11_within_4_Å_eV": -0.08, "greatest_eV": {"here": 1.11, "at_the_same_sites_in_the_perfect_film": 1.13}, "number_over_+0.8_eV": {"here": 2, "at_the_same_sites_in_the_perfect_film": 2}}, "mean_seconds_for_one_hole_on_16_vCPUs,_with_the_last_two_starting_from_r²SCAN's_orbitals": {"the start in PBEsol": 226, "r²SCAN": 261, "LAK": 297, "HSE06": 2389}, "run_times": ["r²SCAN ground state, with core levels and field gradients, in VASP, 2 runs (161 to 162 atoms): 352 to 617 s each on 16 vCPUs (AMD EPYC).", "single points with a core hole in r²SCAN, then LAK, then HSE06, in VASP, 3 runs (161 atoms): 2,722 to 3,432 s each on 16 vCPUs (AMD EPYC, Intel Xeon).", "LAK ground state, with core levels and field gradients, in VASP (161 atoms): 607 s on 16 vCPUs (AMD EPYC).", "HSE06 ground state, with core levels and field gradients, in VASP (161 atoms): 3,369 s on 16 vCPUs (AMD EPYC)."]}